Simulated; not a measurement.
{"formula": "Ca3NiCl8", "space_group": "R-3m", "property": "magnetic ground state among collinear orders", "method": {"name": "r²SCAN+U+rVV10 (U = 2.4 eV on Ni)", "program": "dft", "known_error": "On oxides and halides with a U in our tests, it told rightly whether a magnet has a net moment or is an antiferromagnet in 158 of 184, missed measured ordered moments by 0.3 μB on average, and gave an order to 10 of 11 that really have none. Its competing phases and elements may have used any of our builds. Put on one zero, their energies agreed within 0.13 meV per atom in nine of ten, but about one magnetic run in fifty ended in another state."}, "notes": ["The moments are spins alone, and a site's is that within a sphere whose radius is about 0.4 of its atom's shortest bond.", "A label such as Cl2 counts that element's sites, in the structure's order.", "In our tests on five chlorides and bromides, the gap in r²SCAN with a U was up to 1.5 eV too narrow."], "caution": "Some of these results are doubtful; see the notes after them.", "values": {"magnetic_order": "antiferromagnetic", "kind_of_order_is_decided_in_this_method": true, "net_moment_μB_per_formula_unit": 0.0, "site_moments_μB": {"Ni": [1.71, -1.71], "Cl2": [0.04, -0.04]}, "list_of_orders": [{"order": "the ground state's order (spins opposed in 2/3 of the Ni–Ni pairs at 7.33 Å)", "energy_meV_per_magnetic_atom": -1.3}, {"order": "spins opposed in all of the Ni–Ni pairs at 7.33 Å", "energy_meV_per_magnetic_atom": -1.1}, {"order": "spins opposed in 1/3 of the Ni–Ni pairs at 7.33 Å", "energy_meV_per_magnetic_atom": -0.9}, {"order": "parallel spins", "energy_meV_per_magnetic_atom": 0}]}, "structure": {"cell": {"a": 7.855, "c": 17.256}, "sites": [["Ca", "9d", 0.5, 0, 0.5], ["Ni", "3b", 0, 0, 0.5], ["Cl", "6c", 0, 0, 0.2492], ["Cl", "18h", 0.1508, 0.8492, 0.5793]], "relaxed_in": "r²SCAN+U+rVV10 (U = 2.4 eV on Ni)", "starting_structure": "a calculated one from the Alexandria database"}, "ground_state": {"method": "r²SCAN+U+rVV10", "program": "dft", "energy_above_hull_meV_per_atom": 61}, "notes_on_the_results": {"notes": ["By their coarse meshes of k-points, the list's energies can be several meV off.", "The crystal's relaxation began in space group C2/m with 12 atoms in the primitive cell, and ended within 0.03 Å of the higher symmetry of space group R-3m.", "Spins are opposed in 2/3 of the Ni–Ni pairs at 7.32 Å and in 2/3 at 7.85 Å. The spins form alternating (012) layers, 5.3 Å apart. With its spins parallel, the net moment is 2.00 μB per formula unit, which counts the spin outside the spheres too. The spins lie 7.3 Å or more apart and hardly couple, so they would be paramagnetic at all but the lowest temperatures.", "This is the lowest state found from nine collinear starts. The list's distances and energies, per Ni, are from rougher runs with fewer k-points, on the structure relaxed from parallel spins. With the two compared states relaxed and with the full k-points, this state lies 1.2 meV per Ni below parallel spins. The list leaves out the state without moments, which lies at +2376."]}}